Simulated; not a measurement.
{"formula": "PaPuBr6", "space_group": "C2/m", "property": "electric field gradients and quadrupole couplings", "method": {"name": "r²SCAN+rVV10", "program": "dft", "known_error": "These runs use the DFT code's usual PAW data, as the ground state did."}, "notes": ["The gradients are for atoms at rest. Vzz is the tensor's principal value of largest size. A coupling is the size of eQVzz/h, for the isotope's tabulated quadrupole moment Q (Stone, IAEA, INDC(NDS)-0833, 2021). A site's number counts its element's sites in the structure's order.", "Spin–orbit coupling is left out, which can move the gradients at and beside Pa and Pu. In our tests it moved some heavy elements' by next to nothing, and Bi's in Bi₂Se₃ by over half.", "The gradients are those of the magnetic state, whose order, uneven filling of the orbitals or slight distortion can give a site a gradient or an asymmetry that the structure's symmetry forbids. Where it makes a site's atoms differ, the largest is given. An NQR line leaves out the hyperfine field of that order, which would split it.", "The remaining notes are on the crystal's structure and ground state.", "Few compounds of Pa have been made, so a missing competing phase is likelier than usual.", "A partly filled 5f shell has several states in r²SCAN, and a calculation can end in one that is up to 0.1 eV per atom above the lowest, with another gap and another ranking of the magnetic orders.", "The ground state's moments on protactinium and plutonium are the spins alone, without the orbital moments that spin–orbit coupling brings. The real moments on protactinium and plutonium, and their order, may be quite different, or they may vanish.", "r²SCAN+rVV10 can give a metal moments that are too large, or that the real one lacks, and can choose the wrong order."], "caution": "The crystal's structure or ground state is in some doubt; see the notes after the results.", "values": {"sites": {"Pa": {"Vzz_1e21_V_per_m2": null}, "Pu": {"Vzz_1e21_V_per_m2": null}, "Br1": {"Vzz_1e21_V_per_m2": 13.7, "asymmetry": 0.04, "Vzz_axis": "along its bonds to Pa and Pu", "isotope": "79Br", "quadrupole_coupling_size_MHz": 102, "highest_NQR_line_MHz": 51.1}, "Br2": {"Vzz_1e21_V_per_m2": -8.36, "asymmetry": 0.29, "Vzz_axis": "at 89° to its shortest bond (to Pa)", "isotope": "79Br", "quadrupole_coupling_size_MHz": 62.4, "highest_NQR_line_MHz": 31.6}}}, "structure": {"cell": {"a": 7.182, "b": 11.715, "c": 7.154, "beta": 107.12}, "sites": [["Pa", "2a", 0, 0, 0], ["Pu", "2d", 0, 0.5, 0.5], ["Br", "4i", 0.2538, 0, 0.7623], ["Br", "8j", 0.2379, 0.168, 0.2479]], "relaxed_in": "r²SCAN+rVV10", "starting_structure": "a calculated one from the Alexandria database"}, "ground_state": {"method": "r²SCAN+rVV10", "program": "dft", "energy_above_hull_meV_per_atom": 58, "magnetic_order": "ferromagnetic", "kind_of_order_is_decided_in_this_method": false}, "notes_on_the_results": {"notes": ["In 10²¹ V/m², Vzz comes out as +11.8 (asymmetry 0.55) at Pa and −9.98 (asymmetry 0.56) at Pu. That isn't given as a value, since the f shell may be partly filled, and this calculation can't be relied on for which of its orbitals are filled.", "The remaining notes are on the crystal's structure and ground state.", "The magnetic order is undecided, since the lowest states are too close to rank with confidence.", "The magnetic order is in doubt, since the runs that ranked the orders may have filled the orbitals differently.", "r²SCAN puts the filled 5f levels of protactinium and plutonium too high and the empty ones too low, which can close a gap, and then makes its magnetic order unreliable. Such salts are usually insulators, so the real crystal may well have a gap."]}, "run_times": {"this_property": ["r²SCAN+rVV10 single point with electric field gradients (8 atoms, 1,512 k-points, spin-polarised): 5.8 min on 16 vCPUs (Intel Xeon).", "r²SCAN+rVV10 single point with electric field gradients on a coarser k-mesh as a check (8 atoms, 648 k-points, spin-polarised): 2.4 min on 16 vCPUs (Intel Xeon).", "Together these used 2.2 vCPU-hours."]}}